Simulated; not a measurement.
{"formula": "HgHfS2", "space_group": "P3m1", "property": "effective masses", "method": {"name": "r²SCAN+rVV10 without spin–orbit coupling or phonons, as the bare bands' conductivity masses, averaged over each edge's carriers at 300 K", "program": "The DFT code and BoltzTraP2 26.3.1", "known_error": "In our tests against HSE06 with spin–orbit coupling, r²SCAN's mean masses were 8% off for the electrons of 12 semiconductors and 13% off for the holes of nine, which were mostly too light."}, "notes": ["A carrier's mass is the harmonic mean over directions.", "The distance to the next band is the least at one k-point, among the states within 0.1 eV of the edge.", "The remaining notes are on the crystal's structure and ground state.", "Another structure of this formula, one from Alexandria in space group P2, lies 9 meV per atom below the crystal."], "caution": "The crystal's structure or ground state is in some doubt; see the notes after the results.", "structure": {"cell": {"a": 3.593, "c": 9.106}, "sites": [["Hg", "1a", 0, 0, 0], ["Hf", "1b", "1/3", "2/3", 0.4783], ["S", "1a", 0, 0, 0.6383], ["S", "1c", "2/3", "1/3", 0.3181]], "relaxed_in": "r²SCAN+rVV10", "starting_structure": "a calculated one from the Alexandria database"}, "values": {"electron_mass_mₑ": 0.46, "electron_masses_by_direction_mₑ": {"in the ab plane": 0.43, "along c": 0.53}, "electron_density_of_states_mass_mₑ": 1.3, "effective_density_of_conduction_states_at_300_K_per_cm3": 3.7e+19, "conduction_bottom_at": "M", "distance_to_the_next_conduction_band_eV": 1.82, "hole_mass_mₑ": 0.74, "hole_masses_by_direction_mₑ": {"in the ab plane": 0.58, "along c": 1.7}, "hole_density_of_states_mass_mₑ": 1.3, "effective_density_of_valence_states_at_300_K_per_cm3": 3.8e+19, "valence_top_at": "K", "distance_to_the_next_valence_band_eV": 2.91}, "ground_state": {"method": "r²SCAN+rVV10", "program": "dft", "energy_above_hull_meV_per_atom": 58, "magnetic_order": "none"}, "notes_on_the_results": {"notes": ["The remaining notes are on the crystal's structure and ground state.", "The crystal's strongest bonds, judged by their lengths, formed layers before its relaxation, and now form a three-dimensional network.", "In r²SCAN+rVV10, a gap as narrow as this crystal's is often half the real one, or less."]}, "run_times": {"this_property": ["r²SCAN+rVV10 single point with band energies, 6 runs (4 atoms, 243 k-points): from 9 s (bands at 175 k-points) to 29 s (bands at 248 k-points) on 4 vCPUs, summing to 1.9 min.", "BoltzTraP2, band interpolation and Boltzmann transport (4 atoms, 2 bands, 715 irreducible k-points): 48 s on 4 vCPUs (AMD EPYC).", "Together these used 11 vCPU-minutes."]}}